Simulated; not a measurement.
{"step": "N–H + H on an anion → bare N + H₂, in a cell of charge +1", "site": "a dangling bond on N, backed by two Si", "place": "1.9 Å into the amorphous SiO₂ from interface 2, Si(001) under nitrided SiO₂", "stack": "nitrided SiO₂ on Si(001)", "series": ["H that takes the H off one passivated site (at H146, a dangling bond on N, backed by two Si) in a stack of nitrided SiO₂ on Si(001), by that H"], "model": "The clean cell has 262 atoms and is 12.2 × 12.2 Å in the plane. It repeats 18 Å of Si and 12 Å of amorphous SiO₂, with no vacuum. In the plane the Si has r²SCAN's lattice constant (a = 5.444 Å). The film is one small, fully bonded network of about 2.3 g/cm³, which stands in for the glass. It has six N atoms near interface 1 and three near interface 2, but its band edges and permittivity are taken as the pure oxide's. The channel's atoms with one, two and three bonds to O or N number 4, 4 and 2 at interface 1, and 4, 6 and 1 at interface 2. The cell is one of 48 networks that were annealed by switching bonds under a model of springs, with five H atoms on chosen sorts of site. The learned potential PET-MAD relaxed the lowest, and r²SCAN chose among eight for a low energy, a clean gap, a small field in the channel and a usual density. The cell was aged until 47 anneals and pushes with PET-MAD proposed nothing that r²SCAN put 0.01 eV lower. r²SCAN then relaxed its atoms and its period. A real interface has many local structures, and this is only one.", "method": "Plane-wave PAW DFT in our DFT code, with waves that fade out about a cutoff of 510 eV and end at 561, the one k-point (¼, ¼, ¼) and 0.01 eV of Gaussian smearing. A model of springs sketched routes for this step, with its possible partners and the sides from which they meet. PET-MAD and another learned potential followed those, and proposed 4 routes. The meta-GGA r²SCAN took a single point at each one's top, and relaxed the ends of each, with all atoms free in a fixed lattice. It ran a climbing-image nudged elastic band of five inner images on 1 of them. The values in the screened hybrid HSE06 and the double range-separated hybrid HISS are single points on r²SCAN's structures. A charge's periodic images are removed by this study's own solution of Komsa and Pasquarello's model for layered dielectrics. A band edge is the bulk's in the same functional, lined up by the potential in its layer. Every functional's start, top and end were solved with a search for lower electronic states. This is one step at one site of one model, and another mechanism can be lower. The energies have no vibrations, tunnelling or temperature.", "known_errors": "Against 10 measured activation energies of H₂'s reaction with dangling bonds and of the H's loss, with zero-point terms, HSE06 was 0.35 eV off on average (16% of their size). That missed our marks, but beat predicting no change between like cases. The others' mean misses were: HISS 0.36 eV (17%), r²SCAN 0.39 eV (18%). At the Si and Ge of a channel, its barriers counted from H₂ in the gas were on average 0.33 eV too low (21%), and its energies to free an H atom 0.48 eV too high (18%). Some of the measured barriers count from H₂ dissolved in the oxide, which could move that first error by 0.1 eV (6%) either way. Those are all in Si, SiGe, SiC or SiO₂, and no other material's, passivant's or step's energy was checked. In 162 cases drawn at random, a wider search from another seed found a top over 0.1 eV lower in r²SCAN for 11, by up to 1.05 eV (65% of its barrier). In 124 cases, VASP's r²SCAN barrier on the same structures differed by 0.01 eV on average (0.9%).", "notes": ["The hybrids' values are single points on r²SCAN's path.", "In HSE06, HISS and r²SCAN the top has a hole in the stack's own bands, or on atoms further from the site. Its energy then may depend on this thin cell, so no barrier or reaction energy uses it.", "In HSE06, HISS and r²SCAN the end has two holes in the stack's own bands, or on atoms further from the site. Its energy then may depend on this thin cell, so no barrier or reaction energy uses it."], "conventions": "The reaction energy is the end's less the start's. Each is this route's own local minimum, with the reactants or the products side by side, and their lowest form can lie well under it. Atoms keep their numbers in the clean stack, but for added ones and the site's own H, which follow those, and z runs across the layers. Each near atom is given in one periodic image, so a bond may cross the cell's edge. An IAO charge is an atom's charge in our DFT code's intrinsic atomic orbitals. This thin cell's gap is wider than the bulk's, so it can hold a carrier on atoms that it would leave in a thick layer.", "bonds_in_r²SCAN": {"broken": ["N145–H263", "N145–H264"], "formed": ["H263–H264"]}, "paths": {"r²SCAN": {"note": "These energies are of the electronic state that the band followed. With the atoms unmoved, the search for lower states lowered the top by 0.30 eV. Only the start, top and end were searched.", "distance_along_it_angstrom": [0.0, 3.2, 4.7, 7.15, 8.7, 11.3, 13.8], "uncorrected_energy_eV": [0.0, 1.28, 1.48, 1.61, 1.54, 3.73, 2.77], "lengths_angstrom": {"N145–H263": [1.03, 1.01, 1.01, 1.01, 1.01, 1.23, 2.92], "N145–H264": [1.03, 3.83, 5.29, 5.17, 4.31, 2.23, 3.66], "O188–H264": [1.85, 0.98, 2.43, 3.03, 3.01, 2.76, 3.16], "H263–H264": [1.63, 3.61, 5.11, 4.6, 3.66, 1.03, 0.74]}}}, "hydrogen's_vibrations_in_r²SCAN": {"moving_atoms_with_all_others_held": ["H263", "H264"], "harmonic_modes_per_cm": {"start": [525, 1105, 1127, 1496, 3124, 3229], "top": ["1004i", 385, 597, 1076, 1246, 1487], "end": [184, 239, 271, 312, 355, 4390]}, "zero_point_energy_to_add_eV": {"barrier": {"H": -0.36, "D": -0.255}, "reverse_barrier": {"H": -0.06, "D": -0.042}, "reaction_energy": {"H": -0.301, "D": -0.213}}}, "electrons_in_HSE06": {"gap of Si, eV": 1.13, "start": {"iao_charges": {"H263": 0.35, "H264": 0.34, "N145": -0.87, "O188": -0.91}}, "top": {"iao_charges": {"H263": 0.19, "H264": 0.07, "N145": -1.0, "O188": -0.91}, "hirshfeld_spins": {"H264": -0.47, "N145": -0.24, "H263": -0.09}}, "end": {"iao_charges": {"H263": 0.01, "H264": -0.01, "N145": -1.23, "O188": -0.89}}}, "ends_in_r²SCAN": {"start": [{"atom": "H263", "bonds_angstrom": {"N145": 1.029}}, {"atom": "H264", "bonds_angstrom": {"N145": 1.033}}, {"atom": "N145", "bonds_angstrom": {"H263": 1.029, "H264": 1.033, "Si167": 1.843, "Si170": 1.852}, "bond_angles_degrees": [104.1, 104.5, 107.7, 108.0, 108.8, 122.4]}, {"atom": "O188", "bonds_angstrom": {"Si4": 1.653, "Si9": 1.655}, "bond_angles_degrees": [151.9]}], "end": [{"atom": "H263", "bonds_angstrom": {"H264": 0.744}}, {"atom": "H264", "bonds_angstrom": {"H263": 0.744}}, {"atom": "N145", "bonds_angstrom": {"Si170": 1.628, "Si167": 1.633}, "bond_angles_degrees": [129.3]}, {"atom": "O188", "bonds_angstrom": {"Si4": 1.611, "Si9": 1.623}, "bond_angles_degrees": [163.2]}]}, "near_atoms_in_r²SCAN_angstrom": {"start": {"H264": [0.98, -1.03, 0.94], "H263": [1.01, -1.41, -0.65], "N145": [1.58, -1.44, 0.2], "O242": [-1.19, -1.09, 1.52], "O256": [-0.32, -0.6, -2.25], "O188": [0.91, -0.07, 2.53], "Si149": [-1.89, -0.08, -2.07], "Si167": [2.95, -0.21, 0.01], "O261": [2.56, 0.63, -1.3], "Si4": [-0.59, -0.61, 2.98], "O225": [-1.84, 1.54, -2.03], "O224": [3.0, 0.69, 1.34], "O217": [-1.67, -2.96, -0.26], "Si170": [1.9, -3.21, 0.61], "Si9": [2.42, 0.51, 2.88], "H136": [-1.41, 3.08, 1.65], "Si153": [0.47, -1.3, -3.55], "O238": [2.21, 3.12, -0.67], "O193": [0.73, -3.81, 1.52], "O231": [1.44, -2.4, -2.9], "O259": [1.84, -3.89, -0.83], "O257": [4.26, -1.1, -0.1], "Si15": [-1.48, 1.18, 4.18], "O237": [3.29, -3.26, 1.41], "Si156": [2.24, -3.71, -2.4], "Si17": [-0.26, -2.48, 4.31], "Si18": [2.25, 2.46, 4.15], "Si19": [3.46, -1.24, 4.07]}, "top, those over 0.1 Å from the start": {"H264": [0.0, 0.0, 0.0], "H263": [0.68, -0.76, 0.13], "N145": [1.7, -1.41, 0.31], "O242": [-1.32, -1.17, 1.66], "O256": [-0.32, -0.57, -2.36], "O188": [0.86, 0.04, 2.63], "O224": [2.99, 0.81, 1.32], "Si170": [1.85, -3.07, 0.57], "O231": [1.4, -2.47, -3.03], "O257": [4.31, -0.99, -0.01]}, "end, those over 0.1 Å from the start": {"H264": [-0.24, 1.62, 0.12], "H263": [0.09, 0.96, 0.21], "N145": [1.7, -1.46, 0.46], "O188": [0.86, 0.13, 2.68], "Si167": [2.8, -0.32, 0.07], "O224": [2.99, 0.82, 1.29], "Si170": [1.89, -3.07, 0.6], "Si9": [2.42, 0.54, 2.77], "O193": [0.78, -3.91, 1.5], "O231": [1.4, -2.46, -2.99], "O257": [4.32, -0.93, -0.04], "O237": [3.32, -3.48, 1.39]}}, "run_times": ["r²SCAN relaxation in our DFT code (262 atoms): 54 s on 16 vCPUs (AMD EPYC).", "r²SCAN single point with a search for lower states in our DFT code, 5 runs (261 to 263 atoms): 115 to 675 s each on 16 vCPUs (AMD EPYC, Intel Xeon).", "sketches of the reaction's routes from a model of springs: 4 s on 2 vCPUs (AMD EPYC).", "searches for saddles and their ends with a learned potential, and not DFT (263 atoms): 105 s on one shared H100.", "r²SCAN single point in our DFT code, 4 runs (263 atoms): 44 to 164 s each on 16 vCPUs (AMD EPYC, Intel Xeon).", "r²SCAN relaxation of a reaction's end in our DFT code, 9 runs (261 to 263 atoms): 77 to 547 s each on 16 vCPUs (AMD EPYC, Intel Xeon).", "search of the reaction's routes with the learned potential PET-MAD (263 atoms): 717 s on 16 vCPUs (AMD EPYC).", "r²SCAN elastic band in our DFT code (263 atoms): 2,116 s on 16 vCPUs (AMD EPYC).", "HSE06 single point with a search for lower states in our DFT code, 5 runs (261 to 263 atoms): 32 to 49 s each on one H200.", "HISS single point with a search for lower states in our DFT code, 5 runs (261 to 263 atoms): 47 to 72 s each on one H200.", "r²SCAN displacements of hydrogen in our DFT code, 3 runs (263 atoms): 280 to 404 s each on 16 vCPUs (AMD EPYC, Intel Xeon)."]}